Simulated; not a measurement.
{"formula": "Ba2Al2O5", "space_group": "Imma", "property": "point defect", "of": {"defect": "interstitial H"}, "method": {"name": "r²SCAN supercell at one k-point, searched from several starting structures in PBEsol, corrected for its size, and set against HSE06's band edges", "program": "VASP 6.6.1, with our DFT code for the band edges and the permittivity, and pydefect 0.10.1 for the correction", "known_error": "This sort of defect wasn't checked systematically, but donors' levels deeper than 0.1 eV were 0.4 eV from measured ones on average, and anion vacancies' 0.6 eV; formation energies were 0.5 eV off for Schottky and Frenkel pairs, nearly all in halides, and a like calculation of neutral oxygen vacancies was 0.8 eV off."}, "notes": ["Charges from +1 to −1 were calculated, in a supercell of 90 atoms whose images lie 11.7 Å apart. There, at one mean-value k-point, away from Γ, VASP relaxed eleven defect structures with PBEsol, and then, with r²SCAN, the best at each charge that the defect held. A relaxation stops, often at its first step in the second functional, once it is predicted to gain under 4 meV more in the first or 8 meV in the second, and that gain is counted. One that runs out of steps may have up to 50 meV left. The size correction (after Kumagai and Oba) uses a static permittivity of 20 to 25 by axis.", "Only its likeliest places were calculated, so a lower one may have been missed. Only the nearest neighbours are listed, so longer bonds may be left out.", "The remaining notes are on the crystal's structure and ground state.", "The gap in r²SCAN is typically 20 to 30% too narrow, by our tests."], "caution": "Some of these results are doubtful; see the notes after them.", "structure": {"cell": {"a": 5.687, "b": 14.811, "c": 5.812}, "sites": [["Ba", "8h", 0, 0.1184, 0.5072], ["Al", "4a", 0, 0, 0], ["Al", "4e", 0, 0.25, 0.0748], ["O", "4c", 0.25, 0.25, 0.25], ["O", "8g", 0.25, 0.0063, 0.25], ["O", "8h", 0, 0.1399, 0.9576]], "relaxed_in": "r²SCAN", "starting_structure": "a guess, made by putting other elements into a known structure and scaling its cell"}, "values": {"stable_charges": null, "transition_levels": null, "formation_energy_with_fermi_level_at_valence_band_top_eV": null, "formation_energy_with_fermi_level_in_mid_gap_eV": null}, "ground_state": {"method": "r²SCAN", "program": "our DFT code", "energy_above_hull_meV_per_atom": 141, "magnetic_order": "none"}, "notes_on_the_results": {"notes": ["The band edges are HSE06's, by our DFT code, 4.2 eV apart. Aligned by the mean electrostatic potential, HSE06's valence-band top lies 0.81 eV below r²SCAN's, and its conduction-band bottom 0.21 eV above r²SCAN's, whose gap is 3.14 eV with the supercell's settings. Unless it is said below, a deep level stays put while those edges move, so its depth changes by that edge's shift.", "The defect's levels aren't settled, since at a charge of +1 the whole cell rearranged. Started from the same rearrangement, the perfect supercell falls by 1.66 eV in PBEsol, so at the search's rough settings the crystal itself isn't stable.", "The study goes on without counting those runs of the defect, so none of the numbers below is settled. As the Fermi level rises through the gap, the defect's charge goes from +1 to −1. (+1/−1) lies 2.52 eV above the valence-band top and 1.64 eV below the conduction-band bottom. It takes more than one electron at once (negative U), and there the charge 0 lies 1.54 eV higher.", "At a charge of +1, it has 1 O at 0.96 Å. At a charge of −1, it has 1 Al at 1.79 Å.", "Formation energy, not settled: 0.62 eV with the Fermi level in mid-gap (−1.46 eV at the valence-band top and −0.58 eV at the conduction-band bottom), under the conditions of growth that favour the defect most, with a chemical potential, counted from the element at 0 K, of −0.71 eV for H, in equilibrium with H₂ gas at 1000 K and 1 bar. Steam and other gaseous compounds are counted only as solids at 0 K, so in a crystal that hydrogen reduces easily the true energy is higher. Where the energy is below zero, the defect would form until it had moved the Fermi level. From H₂ gas at 1000 K and 1 bar, whatever else that would form, H⁺ costs −1.46 eV with the Fermi level at the valence-band top.", "At a charge of +1 at least one starting structure didn't settle, or rearranged the whole cell, and is left out. Not every starting structure settled in the search for a distortion that traps an electron at a charge of +1, so a lower state at a charge of 0 may have been missed.", "These further numbers aren't settled. Another state at a charge of +1 isn't counted, since the whole cell rearranged. If it is counted, then by r²SCAN's own states, at +1, 0 and −1, the charge is +1 throughout the gap. A rearranged cell's energy may include the 1.66 eV that the perfect supercell gains too. The formation energy in mid-gap is then −2.73 eV, under the conditions of growth that favour the defect most. From H₂ gas at 1000 K and 1 bar, the state at a charge of +1 in which the whole cell rearranged costs −4.81 eV with the Fermi level at the valence-band top.", "The remaining notes are on the crystal's structure and ground state.", "The crystal's relaxation began in space group Ima2 with 18 atoms in the primitive cell, and ended within 0.03 Å of the higher symmetry of space group Imma."]}, "run_times": {"this_property": ["Our DFT code, r²SCAN single point (18 atoms, 36 k-points): 5 s on 4 vCPUs (AMD EPYC).", "Our DFT code, HSE06 single point with band energies (18 atoms, 32 k-points, bands at 1 k-point): 53 s on 16 vCPUs (AMD EPYC).", "Our DFT code, r²SCAN single point with band energies (18 atoms, 75 k-points, bands at 4 k-points): 8 s on 4 vCPUs (AMD EPYC).", "Our DFT code, r²SCAN DFPT Γ-point phonons, permittivity and Born charges with their ground state (18 atoms, 36 k-points, further k-points of its own for the field's response): 25 s on 16 vCPUs (AMD EPYC).", "pydefect, finite-size charge corrections, 15 runs: 2 to 4 s each on 4 vCPUs, summing to 36 s.", "Its runs, timed or not, include those on the perfect crystal, and any on an element, but not those behind its hull of competing phases."]}}